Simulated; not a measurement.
{"formula": "C12H15ClO3S", "space_group": "C2", "property": "spin–orbit splittings at the band edges", "method": {"name": "r²SCAN with spin–orbit coupling", "program": "dft", "known_error": "In our tests on 11 semiconductors with no atom heavier than tellurium, r²SCAN's split-off energies were typically 5% under the measured ones (in Carrier and Wei, arXiv:cond-mat/0403409), while its gaps are usually too narrow, and its spin splittings have had only one test against measurement (Sakano et al., arXiv:1205.3005)."}, "notes": ["The bands, and so the gap, were made self-consistent with spin–orbit coupling, with no atom moved.", "Coordinates of k are in the reciprocal axes of the conventional cell.", "The remaining notes are on the crystal's structure and ground state.", "In a crystal of molecules, the gap in r²SCAN+rVV10 was typically 35 to 45% narrower than by G₀W₀ in our tests."], "structure": {"cell": {"a": 14.906, "b": 9.482, "c": 8.71, "beta": 93.88}, "sites": [["C", "4c", -0.0053, 0, 0.2331], ["C", "4c", 0.0125, 0.2523, 0.7454], ["C", "4c", 0.0479, 0.127, 0.8086], ["C", "4c", 0.0641, 0.2514, 0.354], ["C", "4c", 0.0708, 0.9968, 0.3348], ["C", "4c", 0.1054, 0.1238, 0.3926], ["C", "4c", 0.1288, 0.1311, 0.92], ["C", "4c", 0.1299, 0.6896, 0.1123], ["C", "4c", 0.1406, 0.5321, 0.0725], ["C", "4c", 0.148, 0.6645, 0.8574], ["C", "4c", 0.213, 0.5959, 0.6125], ["C", "4c", 0.2123, 0.705, 0.7379], ["H", "4c", 0.033, 0.9027, 0.8153], ["H", "4c", 0.047, 0.3511, 0.773], ["H", "4c", 0.0602, 0.7148, 0.1345], ["H", "4c", 0.0765, 0.4753, 0.0723], ["H", "4c", 0.0776, 0.6592, 0.8084], ["H", "4c", 0.0914, 0.3476, 0.4049], ["H", "4c", 0.1025, 0.8974, 0.3686], ["H", "4c", 0.1091, 0.1682, 1.0319], ["H", "4c", 0.1589, 0.0272, 0.9381], ["H", "4c", 0.1743, 0.7244, 0.2094], ["H", "4c", 0.1788, 0.2053, 0.8821], ["H", "4c", 0.1902, 0.4779, 0.1491], ["H", "4c", 0.1944, 0.8085, 0.6897], ["H", "4c", 0.2225, 0.4882, 0.6542], ["H", "4c", 0.2209, 0.2113, 0.2029], ["O", "4c", 0.1553, 0.7627, 0.9786], ["O", "4c", 0.1729, 0.5328, 0.9221], ["O", "4c", 0.2148, 0.2756, 0.5796], ["S", "4c", 0.2015, 0.1264, 0.5278], ["Cl", "4c", 0.1073, 0.5994, 0.4997]], "relaxed_in": "r²SCAN+rVV10", "starting_structure": "a measured one from the Crystallography Open Database"}, "values": {"r²SCAN_gap_without_the_coupling_eV": 3.69, "r²SCAN_gap_with_the_coupling_eV": 3.69, "valence_top_at": "Γ", "conduction_bottom_at": "zone-boundary point k = (1, 0, 0)", "valence_spin_splitting_meV": 0, "valence_spin_splitting_coefficient_α_eV_Å": "under 0.05", "conduction_spin_splitting_meV": 0, "conduction_spin_splitting_coefficient_α_eV_Å": "under 0.05"}, "ground_state": {"method": "r²SCAN+rVV10", "program": "dft", "energy_above_hull_meV_per_atom": 225, "magnetic_order": "none"}, "notes_on_the_results": {"notes": ["Without the coupling, neither edge is a threefold level that lies clear of the other bands, so no split-off energy is given.", "Spins at the valence edge: the band's two branches lie within 1 meV of each other. Near Γ they have no splitting that is linear in k, or one with a coefficient under 0.05 eV Å.", "Spins at the conduction edge: the band's two branches lie within 1 meV of each other. Near the zone-boundary point k = (1, 0, 0) they have no splitting that is linear in k, or one with a coefficient under 0.05 eV Å.", "The remaining notes are on the crystal's structure and ground state.", "Its volume ends 5% smaller than in the measured structure from which it began. The calculation leaves out thermal and zero-point expansion."]}, "run_times": {"this_property": ["r²SCAN single point, 2 runs (64 atoms): 11 s (18 k-points) and 23 s (72 k-points) on 16 vCPUs.", "r²SCAN single point with band energies, 3 runs (64 atoms, 18 k-points): from 11 s (bands at 8 k-points) to 35 s (bands at 58 k-points) on 16 vCPUs (AMD EPYC), summing to 62 s.", "r²SCAN+SOC single point with band energies (64 atoms, 18 k-points, with a search for the band edges over many further k-points): 1.8 min on 16 vCPUs (AMD EPYC).", "Together these used 54 vCPU-minutes."]}}